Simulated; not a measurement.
{"formula": "Na4AcO4", "space_group": "C2/m", "property": "magnetic ground state among collinear orders", "method": {"name": "r²SCAN", "program": "dft", "known_error": "On oxides and halides that come out as metals without a U in our tests, it told rightly whether a magnet has a net moment or is an antiferromagnet in 25 of 44, and gave moments to 32 of 38 that have no magnetic order."}, "notes": ["The moments are spins alone, and a site's is that within a sphere whose radius is about 0.4 of its atom's shortest bond.", "A label such as O1 counts that element's sites, in the structure's order.", "The values with spin–orbit coupling rest on a further run, with no atom moved and the spins started along c. All the others leave it out.", "r²SCAN can give a metal moments that are too large, or that the real one lacks, and can choose the wrong order."], "caution": "Some of these results are doubtful; see the notes after them.", "values": {"magnetic_order": "ferromagnetic", "kind_of_order_is_decided_in_this_method": false, "net_moment_μB_per_formula_unit": 1.0, "magnetisation_T": 0.077, "site_moments_μB": {"Ac": 0.07, "O1": 0.36, "O2": 0.1}, "spin_polarisation_at_fermi_level_percent": -100, "whole_band_gap_of_the_insulating_spin_eV": 2.55, "with_spin_orbit": {"sizes_of_spin_moments_μB": {"O": {"from": 0.02, "to": 0.34}}, "net_spin_moment_μB_per_formula_unit": 0.8}, "without_it_on_the_same_k_points": {"sizes_of_spin_moments_μB": {"O": {"from": 0.1, "to": 0.36}}, "net_spin_moment_μB_per_formula_unit": 1.0}, "list_of_orders": [{"order": "parallel spins", "energy_meV_per_magnetic_atom": 0}, {"order": "spins opposed in none of the O1–O1 pairs at 3.54 Å and all at 5.82 Å", "energy_meV_per_magnetic_atom": 2.2}, {"order": "spins opposed in half of the O1–O1 pairs at 3.54 Å and half at 5.82 Å", "energy_meV_per_magnetic_atom": 5.0}, {"order": "spins opposed in all of the O1–O1 pairs at 3.54 Å and all at 5.82 Å", "energy_meV_per_magnetic_atom": 5.9}]}, "structure": {"cell": {"a": 11.657, "b": 3.651, "c": 8.416, "beta": 121.84}, "sites": [["Na", "4i", 0.2028, 0, 0.8209], ["Na", "4i", 0.3694, 0, 0.6048], ["Ac", "2a", 0, 0, 0], ["O", "4i", 0.2061, 0, 0.2955], ["O", "4i", 0.4174, 0, 0.12]], "relaxed_in": "r²SCAN", "starting_structure": "a calculated one from the Alexandria database"}, "ground_state": {"method": "r²SCAN", "program": "dft", "energy_above_hull_meV_per_atom": 94}, "notes_on_the_results": {"notes": ["By their coarse meshes of k-points, the list's energies can be several meV off.", "The polarisation is averaged over about 0.1 eV, and is negative since it favours the minority spin.", "The magnetic order is undecided, since the lowest states are too close to rank with confidence. One of them has opposed spins and no net moment, and the values are for another.", "This is the lowest state found from 14 collinear starts. The list's distances and energies, per magnetic atom, are from rougher runs with fewer k-points, on the structure relaxed from parallel spins. With the full k-points, and relaxed only where that promised a gain, the best other state lies 2.0 meV per magnetic atom higher. The list leaves out further states, from +6.1 up. The atoms that count as magnetic here are half of the O.", "It is a half-metal, with its gap in the majority spin. The crystal's carriers and moments are those of holes in its anions' p bands. A functional without exact exchange spreads such holes too far, and so can a hybrid on the same symmetric structure. A real crystal would probably trap them, on single anions or in bonds between two, and not be a magnetic metal."]}}